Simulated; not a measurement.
{"formula": "Sr2NF", "space_group": "Fd-3m", "property": "infrared spectrum", "method": {"name": "r²SCAN, from the harmonic vibrations at Γ and the Born charges", "program": "dft", "known_error": "In our tests of r²SCAN on 200 measured infrared and Raman lines of 41 crystals, half of the frequencies were within 1.6% and nine in ten within 7%, soft ones worst, but no intensity was compared with a measurement."}, "notes": ["By symmetry, the optical modes are A1g + Eg + 2T2g, seen in Raman spectra alone; 5T1u, seen in infrared spectra alone; and 3A2u + 3Eu + T1g + 3T2u, seen in neither.", "The lines are at their harmonic, transverse frequencies. Stability away from Γ wasn't calculated. Intensities are areas, averaged over directions and for a mole of the formula as it's written. A relative one has the largest as 100, and is null where symmetry forbids the line. Only the main shares of the kinetic energy are given. A line with no motion named may still stretch bonds.", "The remaining notes are on the crystal's structure and ground state.", "The gap in r²SCAN is typically 20 to 30% too narrow, by our tests."], "values": {"infrared_active_lines": 5, "strongest_line_cm-1": 286, "its_intensity_km_per_mol": 1540, "total_intensity_km_per_mol": 2677, "highest_polar_longitudinal_frequency_cm-1": 479, "lines": [{"frequency_cm-1": 98, "symmetry": "T1g", "relative_intensity": null, "raman_active": false, "kinetic_energy": "Sr 100%"}, {"frequency_cm-1": 102, "symmetry": "T2u", "relative_intensity": null, "raman_active": false, "kinetic_energy": "Sr 94%"}, {"frequency_cm-1": 105, "symmetry": "T1u", "relative_intensity": 19, "raman_active": false, "kinetic_energy": "F 94%"}, {"frequency_cm-1": 108, "symmetry": "Eg", "relative_intensity": null, "raman_active": true, "kinetic_energy": "Sr 100%"}, {"frequency_cm-1": 117, "symmetry": "T2g", "relative_intensity": null, "raman_active": true, "kinetic_energy": "Sr 100%"}, {"frequency_cm-1": 129, "symmetry": "T1u", "relative_intensity": 3, "raman_active": false, "kinetic_energy": "Sr 95%"}, {"frequency_cm-1": 149, "symmetry": "A2u", "relative_intensity": null, "raman_active": false, "kinetic_energy": "F 79%, Sr 20%"}, {"frequency_cm-1": 155, "symmetry": "Eu", "relative_intensity": null, "raman_active": false, "kinetic_energy": "F 53%, Sr 47%"}, {"frequency_cm-1": 160, "symmetry": "T1u", "relative_intensity": 44, "raman_active": false, "kinetic_energy": "F 85%"}, {"frequency_cm-1": 167, "symmetry": "T2u", "relative_intensity": null, "raman_active": false, "kinetic_energy": "F 98%"}, {"frequency_cm-1": 194, "symmetry": "Eu", "relative_intensity": null, "raman_active": false, "kinetic_energy": "Sr 51%, F 46%"}, {"frequency_cm-1": 205, "symmetry": "A2u", "relative_intensity": null, "raman_active": false, "kinetic_energy": "Sr 80%, F 19%"}, {"frequency_cm-1": 212, "symmetry": "T2g", "relative_intensity": null, "raman_active": true, "kinetic_energy": "Sr 100%"}, {"frequency_cm-1": 219, "symmetry": "A1g", "relative_intensity": null, "raman_active": true, "kinetic_energy": "Sr 100%"}, {"frequency_cm-1": 268, "symmetry": "T2u", "relative_intensity": null, "raman_active": false, "kinetic_energy": "N 92%", "motion": "stretches Sr–N"}, {"frequency_cm-1": 286, "symmetry": "T1u", "relative_intensity": 100, "raman_active": false, "kinetic_energy": "N 93%", "motion": "stretches Sr–N"}, {"frequency_cm-1": 324, "symmetry": "Eu", "relative_intensity": null, "raman_active": false, "kinetic_energy": "N 97%", "motion": "stretches Sr–N"}, {"frequency_cm-1": 442, "symmetry": "T1u", "relative_intensity": 9, "raman_active": false, "kinetic_energy": "N 93%", "motion": "stretches Sr–N"}, {"frequency_cm-1": 466, "symmetry": "A2u", "relative_intensity": null, "raman_active": false, "kinetic_energy": "N 98%", "motion": "stretches Sr–N"}]}, "structure": {"origin_choice": 2, "cell": {"a": 10.644}, "sites": [["Sr", "32e", 0.2411, 0.2411, 0.2411], ["N", "16c", 0, 0, 0], ["F", "16d", 0.5, 0.5, 0.5]], "relaxed_in": "r²SCAN", "starting_structure": "a calculated one from the Open Quantum Materials Database"}, "ground_state": {"method": "r²SCAN", "program": "dft", "energy_above_hull_meV_per_atom": 0, "magnetic_order": "none"}, "notes_on_the_results": {"notes": ["The Born charges, as means over directions and each element's atoms, are 2.28 for Sr, −2.94 for N and −1.63 for F. A flat surface's strongest phonon polariton, at which the permittivity is −1, lies at 398 cm⁻¹."]}, "run_times": {"this_property": ["r²SCAN DFPT Γ-point phonons, permittivity and Born charges with their ground state (16 atoms, 4×4×4 k-mesh, 4×4×4 k-mesh for the density and further k-points of its own for the field's response): 23 s on 16 vCPUs (AMD EPYC)."]}}